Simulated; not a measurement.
{"formula": "Sc3Ir2In", "space_group": "P4/mmm", "property": "orbital make-up of the electronic states", "method": {"name": "r²SCAN, with Löwdin's projections of the states", "program": "our DFT code", "known_error": "In our tests on 61 crystals, our DFT code and VASP agreed within 0.05 eV on a centre and 1 point on a share nine times in ten, but another choice of orbitals often changes a share by 10 to 60% of itself, and typically moves a centre by 0.1 eV, or by 0.3 for an early metal's d and 0.7 for a metal's p."}, "notes": ["Our DFT code projects the states on free atoms' orbitals, made orthogonal by Löwdin's method, and our own script averages over energy, so counts and shares are approximate.", "A shell's centre is the mean energy of the middle 80% of its filled states, over all its element's atoms, and its marks are the means around their 10% and 90% points. Its count includes its share of the bonds, so a formally empty shell has one too.", "Energies are from the Fermi level, and states are counted down to −12 eV, or −17 for Sc 3d, In 5s and In 5p. A shell may have gaps between its marks, so its centre is a mean and needn't be a level. Weight in a distant band can pull a mark far out, and the centre too.", "Densities of states are of both spins, and are converged to about 5%, except beside narrow peaks and in dips. Those at the Fermi level are averaged over about 0.1 eV, so beside a steep edge they take in its tail.", "The rest of the states lies in shells that aren't named, such as most elements' outer s, or in no orbital, as between the atoms. Most metals' empty p shells aren't projected on, so their neighbours' counts and shares take in part of that weight.", "The d shell of Sc is wide enough to take in part of the neighbours' states, so its weight in the filled states and at the Fermi level can be too high.", "These states are calculated without spin–orbit coupling, which would split In 5p and Ir 5d."], "values": {"filled_shells": {"Sc 3d": {"electrons_per_atom": 1.8, "centre_eV": -2.73, "lower_mark_eV": -4.9, "upper_mark_eV": -0.7}, "Ir 5d": {"electrons_per_atom": 8.1, "centre_eV": -3.23, "lower_mark_eV": -4.5, "upper_mark_eV": -1.9}, "In 5s": {"electrons_per_atom": 1.2, "centre_eV": -5.83, "lower_mark_eV": -8.3, "upper_mark_eV": -2.5}, "In 5p": {"electrons_per_atom": 2.5, "centre_eV": -2.58, "lower_mark_eV": -6.4, "upper_mark_eV": -0.6}}, "states_at_the_fermi_level_per_eV_per_atom": 0.33, "mean_states_per_eV_per_atom_in_ranges_from_the_fermi_level": {"−1.5 to 0 eV": 0.42, "−0.3 to 0 eV": 0.24, "0 to 0.3 eV": 0.42, "0 to 1.5 eV": 0.83}, "shares_at_the_fermi_level_percent": {"Sc 3d": 54, "In 5p": 16, "Ir 5d": 11, "In 5s": 2, "the rest": 17}, "states_at_the_fermi_level_per_eV_per_atom_of_its_element": {"Sc 3d": 0.36, "Ir 5d": 0.11, "In 5s": 0.035, "In 5p": 0.32}}, "structure": {"cell": {"a": 3.135, "c": 11.409}, "sites": [["Sc", "1a", 0, 0, 0], ["Sc", "2g", 0, 0, 0.2932], ["Ir", "2h", 0.5, 0.5, 0.1497], ["In", "1d", 0.5, 0.5, 0.5]], "relaxed_in": "r²SCAN", "starting_structure": "a calculated one from the Alexandria database"}, "ground_state": {"method": "r²SCAN", "program": "our DFT code", "energy_above_hull_meV_per_atom": 0, "magnetic_order": "none"}, "notes_on_the_results": {"notes": ["Within 1.5 eV of the Fermi level the density of states, per eV and atom and averaged over about 0.1 eV, is highest (1.31) at +1.35 eV. Within 1.5 eV of the Fermi level it is lowest (0.23) at −0.25 eV."]}, "run_times": {"this_property": ["Our DFT code, r²SCAN single point with density of states (6 atoms, 363 k-points, 2,646-point k-mesh for the density of states): 27 s on 4 vCPUs (AMD EPYC)."]}}